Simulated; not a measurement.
{"material": "A free film of anatase (I4₁/amd) TiO2 with (100) faces, 8 layers of cations thick, in a 2×1 cell, at its crystal's own lattice, with 4 × (NH3 taken up) on each face of the cell", "series": ["A free film of anatase (I4₁/amd) TiO2 with (100) faces, 8 layers of cations thick, in a 2×1 cell, at its crystal's own lattice, with both faces ended alike. What changes is the ending.", "A free film of anatase (I4₁/amd) TiO2 with (100) faces, 8 layers of cations thick, in a 2×1 cell, at its crystal's own lattice, with n × (NH3 taken up) on each face of the cell. What changes is the number n."], "method": "Plane-wave PAW DFT in VASP 6.6.1, with static nuclei and a 600 eV cutoff, on a neutral periodic film of Ti32O64H24N8 with 14 Å of vacuum and a dipole correction. It was cut from the crystal's r²SCAN+rVV10 structure (indexed on a cell of 3.775, 3.775 and 9.530 Å at 90.0°, 90.0° and 90.0°), with a face of 7.549 × 9.530 Å at 90.0°. Energies are on a 2×1 k-mesh that is shifted off Γ. Levels are on a 2×2 one with Γ, which can miss a band's edge, and so are HSE06's energies, as differences from r²SCAN+rVV10's. One-shot HSE06 is HSE06's energy and levels on r²SCAN+rVV10's orbitals, without self-consistency. There is no vibrational energy, substrate or electrode. The learned potential PET-MAD, with an electrostatic term of ours, relaxed 933 arrangements of a face on 1 cut of the crystal, with the inside held, and then 48 whole films. With its steps, r²SCAN+rVV10 relaxed 3 structures, and this is the lowest that keeps the phase. The others ended +0.00 and +0.01 eV from it. No larger cell was searched, and no other phase unless the film fell into it. Its cations were cut only as they can be in the face's smallest cell. Every atom was free, with no symmetry. The other functionals' values are single points on that structure and on its crystal's. By our own marks, a film keeps its phase if at most a twentieth of its middle layers' bonds break, as few are new, and as vectors they lie within 0.35 Å of the crystal's on average. A bond that moves by over 1.2 Å counts as broken.", "known_errors": ["r²SCAN+rVV10's adsorption energies of water, with no vibrations, against 10 heats measured on oxides' powders: 39% off on average (our mark is 25%), and 10 are too large in size; the changes between them are 59% off (mark 50%), and 26 of 33 go the right way. This missed our marks.", "r²SCAN+rVV10's adsorption energies of water and ammonia, with no vibrations, against 6 from thermal desorption off single faces of TiO2 and MgO: 24% off on average (our mark is 25%), and 5 are too large in size; the changes between them are 40% off (mark 50%), and 6 of 6 go the right way. This met our marks.", "r²SCAN+rVV10's surface energies with water, against 7 measured on powders: 62% off on average (our mark is 25%), and 0 are too large in size; the changes between them are 92% off (mark 50%), and 13 of 17 go the right way. This missed our marks.", "The crystals' ionisation energies in HSE06, one-shot or self-consistent, against 9 from photoemission on oxides and GaN: 7% off on average (our mark is 10%), and 3 are too large in size; the changes between them are 71% off (mark 50%), and 24 of 27 go the right way. This missed our marks.", "A search with twice the effort, from another seed, found a lower form, by over 0.02 J/m², in 3 of 34 films with an ending or moved ions that keep their phase. The largest gain was 0.09 J/m², or 8% of their mean surface energy.", "The records give the forms so found, but a film with no such start may have missed as much.", "With hydrogen on the faces, the levels depend on which of several nearly tied arrangements is lowest. In 33 of our first 94 watered films with several forms, those within 0.1 eV of each other differed by over 0.5 eV in the vacuum's step, and by up to 1.9 eV, or 30% of an ionisation energy.", "In PBEsol, Quantum ESPRESSO's energies for each area differ from VASP's by 1.1% on average, in 82 of our bare films.", "On average over the 83 of our bare TiO2 films that had both, one-shot HSE06 differs from self-consistent HSE06 by 1.2% in the energy for each area, -0.04 eV (-0.4%) in the ionisation energy and +0.40 eV (+10.1%) in the gap.", "All these functionals put the anatase, brookite and α-PbO₂-type crystals under rutile, but calorimetry has the first two 27 and 7 meV per cation over it (Ranade et al., 2002), so comparisons of TiO2's phases are biased against rutile."], "thickness_at_the_crystal's_density_nm": 1.51, "r²SCAN+rVV10_phase": "Of the 120 bonds that its middle has as cut, it has broken 0, and it has made 0 new. As vectors they lie 0.06 Å from the crystal's. The coordination there is 5.9. So it keeps its phase.", "energies": {"about": "The film's energy over that of its crystal and the gases, for the area of its two faces, so it's their mean. The cell takes up 8 NH3, as free molecules at 0 K.", "surface_energy_J_per_m2": {"r²SCAN+rVV10": 0.183, "r²SCAN": 0.131, "PBEsol": 0.064, "LDA": -0.016, "one-shot HSE06": 0.146}, "the_compound's_usual_phase": "rutile (P4₂/mnm)", "the_film's_energy_over_that_phase's_crystal_and_the_gases_meV_per_cation": {"r²SCAN+rVV10": 47.1, "r²SCAN": -5.7, "PBEsol": -45.5, "LDA": -40.5, "one-shot HSE06": -49.6}, "its_own_crystal's_part_of_that_meV_per_cation": {"r²SCAN+rVV10": -4.3, "r²SCAN": -42.5, "PBEsol": -63.4, "LDA": -35.8, "one-shot HSE06": -90.5}, "coverage": "5.56 × (NH3 taken up) per nm²", "energy_of_the_change_from_the_bare_film_eV": {"for": "each (NH3 taken up)", "r²SCAN+rVV10": -0.882, "r²SCAN": -0.732, "PBEsol": -0.706, "LDA": -1.036, "one-shot HSE06": -0.609, "methods_agree_on_the_sign": "yes"}}, "r²SCAN+rVV10_stress": {"about": "The film's stress beyond its crystal's, as the mean of its two faces. It's positive where a face would shrink, and x is along the cell's first axis.", "surface_stress_N_per_m": {"xx": 1.18, "yy": 0.92, "xy": 0.0}}, "levels_eV": {"the_top's_vacuum_over_the_bottom's": {"r²SCAN+rVV10": 0.0, "r²SCAN": 0.0, "PBEsol": 0.0, "LDA": 0.0}, "about_the_edges": "Against the vacuum beside each face. The film's own edges are its last filled and first empty levels, wherever in the film they lie. The crystal's edges are those of the bulk, placed by the mean potential at the middle layers' cations, so they leave out surface states and confinement.", "the_film's_own_edges": {"r²SCAN+rVV10": {"top": {"ionisation_energy": 4.89, "electron_affinity": 2.17}, "bottom": {"ionisation_energy": 4.89, "electron_affinity": 2.17}, "gap": 2.72}, "one-shot HSE06": {"top": {"ionisation_energy": 5.57, "electron_affinity": 1.35}, "bottom": {"ionisation_energy": 5.57, "electron_affinity": 1.35}, "gap": 4.22}}, "the_crystal's_edges": {"r²SCAN+rVV10": {"top": {"ionisation_energy": 4.87, "electron_affinity": 2.33}, "bottom": {"ionisation_energy": 4.87, "electron_affinity": 2.32}, "gap": 2.55}, "one-shot HSE06": {"top": {"ionisation_energy": 5.57, "electron_affinity": 1.51}, "bottom": {"ionisation_energy": 5.57, "electron_affinity": 1.51}, "gap": 4.06}}, "change_in_the_crystal's_ionisation_energy_from_the_bare_film_as_the_faces'_mean": {"r²SCAN+rVV10": -2.54, "one-shot HSE06": -2.53, "methods_agree_on_the_sign": "yes"}}, "r²SCAN+rVV10_structure": {"about": "Coordinations are Hoppe's effective ones, with their weighted bond lengths. An anion's charge is Bader's, with its hydrogens'. A face's anions are those down to 1.2 Å under its outer layer of cations.", "space_group_within_0.05_A": "P2_1", "its_cut_leaves_two_like_faces": true, "the_crystal": {"coordination": 6.0, "bond_A": 1.945, "bader_charge_e": 2.36, "anions": ["8 O on 3 cations at 1.95 Å, -1.18 e"]}, "layers_of_cations_from_the_top": {"coordination": [5.2, 5.8, 5.9, 6.0, 6.0, 5.9, 5.8, 5.2], "bond_A": [1.93, 1.952, 1.942, 1.946, 1.946, 1.942, 1.952, 1.93], "bader_charge_e": [2.32, 2.34, 2.36, 2.36, 2.36, 2.36, 2.34, 2.32]}, "spacings_between_them_A": [1.766, 1.991, 1.817, 1.953, 1.817, 1.991, 1.767], "their_changes_from_the_crystal's_percent": [-6.4, 5.5, -3.7, 3.5, -3.7, 5.5, -6.4], "each_face's_anions_and_any_foreign_ones_inside": {"top": ["1 NH2 on 2 cations at 2.13 Å, -0.53 e", "3 NH3 on 1 cation at 2.32 Å, +0.05 e", "3 O on 2 cations at 1.85 Å, -1.08 e", "4 O on 3 cations at 1.98 Å, -1.21 e", "1 OH on 1 cation at 2.01 Å, -0.69 e"], "bottom": ["1 NH2 on 2 cations at 2.13 Å, -0.53 e", "3 NH3 on 1 cation at 2.32 Å, +0.05 e", "3 O on 2 cations at 1.85 Å, -1.08 e", "4 O on 3 cations at 1.98 Å, -1.21 e", "1 OH on 1 cation at 2.01 Å, -0.69 e"]}, "cell_A": [[7.549, 0.0, 0.0], [0.0, 9.53, 0.0], [0.0, 0.0, 33.3]], "fractional_positions": {"H": "0.5109 0.7582 0.7891; 0.3325 0.4783 0.7817; 0.7995 0.4382 0.7809; 0.1571 0.5805 0.7721; 0.9905 0.8398 0.7716; 0.6376 0.5489 0.7708; 0.8466 0.6066 0.7704; 0.1449 0.4065 0.7680; 0.3172 0.7852 0.7667; 0.4762 0.9021 0.7630; 0.8559 0.2379 0.7160; 0.6371 0.2481 0.7146; 0.1369 0.5022 0.2853; 0.3557 0.5123 0.2840; 0.9757 0.8487 0.2367; 0.8170 0.9659 0.2332; 0.6446 0.3445 0.2320; 0.3462 0.1439 0.2295; 0.1375 0.2026 0.2290; 0.4902 0.9107 0.2282; 0.6564 0.1704 0.2278; 0.3004 0.3127 0.2191; 0.8319 0.2726 0.2182; 0.0110 0.9931 0.2109", "N": "0.7646 0.5229 0.7644; 0.4515 0.7973 0.7642; 0.2243 0.4912 0.7642; 0.7514 0.2892 0.7035; 0.2512 0.4610 0.2965; 0.7237 0.2596 0.2358; 0.9512 0.9535 0.2357; 0.2645 0.2278 0.2355", "O": "0.0251 0.7506 0.7606; 0.5063 0.5383 0.7036; 0.7545 0.7121 0.7012; 0.0053 0.5344 0.7001; 0.0033 0.9514 0.6999; 0.2589 0.3018 0.6990; 0.2562 0.7101 0.6978; 0.5083 0.9495 0.6977; 0.0036 0.2095 0.6449; 0.5064 0.2069 0.6436; 0.2542 0.0420 0.6428; 0.0034 0.7882 0.6423; 0.7502 0.4587 0.6418; 0.2614 0.4629 0.6412; 0.7560 0.0410 0.6412; 0.5072 0.7842 0.6409; 0.0067 0.9562 0.5859; 0.2536 0.2924 0.5857; 0.0054 0.5408 0.5856; 0.5039 0.9546 0.5851; 0.7566 0.2922 0.5848; 0.2552 0.7076 0.5845; 0.7554 0.7071 0.5843; 0.5053 0.5405 0.5836; 0.2552 0.0412 0.5289; 0.5056 0.2071 0.5289; 0.7554 0.0411 0.5288; 0.0050 0.2070 0.5285; 0.0050 0.7910 0.5284; 0.2531 0.4574 0.5281; 0.7577 0.4578 0.5279; 0.5057 0.7910 0.5275; 0.0056 0.9583 0.4724; 0.2576 0.2915 0.4720; 0.7530 0.2919 0.4718; 0.5048 0.9583 0.4715; 0.5050 0.5423 0.4715; 0.2554 0.7082 0.4711; 0.0056 0.5422 0.4711; 0.7552 0.7081 0.4710; 0.0051 0.2089 0.4163; 0.2552 0.0423 0.4156; 0.7550 0.0418 0.4154; 0.2565 0.4573 0.4151; 0.0039 0.7948 0.4148; 0.7535 0.4571 0.4143; 0.5052 0.2086 0.4143; 0.5066 0.7932 0.4140; 0.0068 0.9656 0.3590; 0.7613 0.2869 0.3587; 0.2558 0.7089 0.3586; 0.2499 0.2911 0.3581; 0.5031 0.9616 0.3576; 0.7540 0.7079 0.3570; 0.0062 0.5430 0.3564; 0.5034 0.5404 0.3551; 0.0080 0.8006 0.3022; 0.7558 0.0400 0.3021; 0.7586 0.4483 0.3009; 0.5031 0.7987 0.2999; 0.5050 0.2156 0.2998; 0.2541 0.0380 0.2987; 0.0060 0.2118 0.2962; 0.5246 0.9999 0.2392", "Ti": "0.0107 0.7610 0.7004; 0.2620 0.4952 0.6957; 0.7629 0.5074 0.6953; 0.5041 0.7569 0.6952; 0.2549 0.2504 0.6454; 0.0060 0.9949 0.6452; 0.5038 0.9981 0.6438; 0.7563 0.2448 0.6400; 0.0062 0.7503 0.5854; 0.2551 0.4987 0.5839; 0.7553 0.5015 0.5832; 0.5045 0.7495 0.5828; 0.0051 0.9972 0.5302; 0.2548 0.2475 0.5300; 0.5055 0.9990 0.5289; 0.7560 0.2489 0.5280; 0.2560 0.5004 0.4719; 0.0056 0.7502 0.4710; 0.7548 0.5018 0.4699; 0.5051 0.7521 0.4696; 0.0042 0.9998 0.4171; 0.2550 0.2478 0.4167; 0.7548 0.2506 0.4160; 0.5059 0.9990 0.4145; 0.2561 0.5051 0.3599; 0.0036 0.7518 0.3560; 0.5059 0.7550 0.3546; 0.7547 0.4994 0.3546; 0.0037 0.9932 0.3047; 0.2625 0.2427 0.3046; 0.7616 0.2548 0.3042; 0.5103 0.9891 0.2995"}}, "run_times": ["a crystal's r²SCAN+rVV10 relaxation in VASP, with steps from PET-MAD, 2 runs (6 atoms): 218 to 370 s each on 8 vCPUs (AMD EPYC, Intel Xeon).", "a search of the faces with the learned potential PET-MAD, 5 runs (48 to 128 atoms): 170 to 1,590 s each on 16 vCPUs (AMD EPYC, Intel Xeon).", "a film's r²SCAN+rVV10 relaxation in VASP, with steps from PET-MAD (48 atoms): 878 s on 16 vCPUs (AMD EPYC).", "a film's r²SCAN+rVV10 relaxation in VASP, with steps from PET-MAD, 5 runs (128 atoms): 1,152 to 3,209 s each on 32 vCPUs (AMD EPYC, Intel Xeon).", "a film's r²SCAN+rVV10 relaxation in VASP, with steps from PET-MAD (128 atoms): 2,262 s on 60 vCPUs (Intel Xeon).", "relaxations with the learned potential PET-MAD (128 atoms): 61 s on 8 vCPUs (Intel Xeon).", "a film's single points in VASP, in r²SCAN+rVV10, r²SCAN, PBEsol and the LDA, with Bader's charges by critic2 (128 atoms): 4,785 s on 32 vCPUs (AMD EPYC).", "a film's one-shot HSE06 single point in VASP, after one in r²SCAN+rVV10 (128 atoms): 4,532 s on 32 vCPUs (AMD EPYC).", "a crystal's single points in VASP, in r²SCAN+rVV10, r²SCAN, PBEsol and the LDA, with Bader's charges by critic2, 4 runs (6 to 12 atoms): 139 to 361 s each on 8 vCPUs (AMD EPYC).", "a crystal's one-shot HSE06 single point in VASP, after one in r²SCAN+rVV10 (12 atoms): 344 s on 16 vCPUs (AMD EPYC).", "a crystal's one-shot HSE06 single point in VASP, after one in r²SCAN+rVV10, 3 runs (6 atoms): 133 to 351 s each on 8 vCPUs (AMD EPYC).", "a film's single points in VASP, in r²SCAN+rVV10, r²SCAN, PBEsol and the LDA, with Bader's charges by critic2 (48 atoms): 1,056 s on 16 vCPUs (AMD EPYC).", "a film's one-shot HSE06 single point in VASP, after one in r²SCAN+rVV10 (48 atoms): 1,343 s on 16 vCPUs (Intel Xeon).", "a molecule's r²SCAN+rVV10 relaxation in VASP, and its single points in the other functionals (4 atoms): 344 s on 16 vCPUs (Intel Xeon)."]}